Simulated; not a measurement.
{"formula": "Na2B29", "space_group": "Imm2", "property": "electric field gradients and quadrupole couplings", "method": {"name": "r²SCAN", "program": "dft", "known_error": "In our tests on 74 crystals, 83 quadrupole couplings of various elements lay typically 10% from the measured ones, and within 25% four times in five, though small ones can be far off."}, "notes": ["The gradients are for atoms at rest. Vzz is the tensor's principal value of largest size. A coupling is the size of eQVzz/h, for the isotope's tabulated quadrupole moment Q (Stone, IAEA, INDC(NDS)-0833, 2021). A site's number counts its element's sites in the structure's order."], "caution": "Some of these results are doubtful; see the notes after them.", "structure": {"cell": {"a": 5.809, "b": 10.323, "c": 8.309}, "sites": [["Na", "2a", 0, 0, 0], ["Na", "2b", 0, 0.5, 0.3045], ["B", "2a", 0, 0, 0.4158], ["B", "4d", 0, 0.0838, 0.7005], ["B", "4d", 0, 0.1013, 0.2719], ["B", "4d", 0, 0.1536, 0.5022], ["B", "4d", 0, 0.3463, 0.8242], ["B", "4d", 0, 0.3712, 0.0269], ["B", "4d", 0, 0.416, 0.6234], ["B", "8e", 0.1603, 0.3033, 0.4958], ["B", "8e", 0.1616, 0.1964, 0.8241], ["B", "8e", 0.2471, 0.169, 0.6201], ["B", "8e", 0.2467, 0.3293, 0.7002]], "relaxed_in": "r²SCAN", "starting_structure": "a measured one from the Crystallography Open Database"}, "values": {"sites": {"Na1": {"Vzz_1e21_V_per_m2": 0.95, "asymmetry": 0.15, "isotope": "23Na", "quadrupole_coupling_size_MHz": 2.38, "highest_NQR_line_MHz": 1.19}, "Na2": {"Vzz_1e21_V_per_m2": 0.77, "asymmetry": 0.25, "isotope": "23Na", "quadrupole_coupling_size_MHz": 1.94, "highest_NQR_line_MHz": 0.982}, "B1": {"Vzz_1e21_V_per_m2": 3.52, "asymmetry": 0.3, "Vzz_axis": "along a", "isotope": "11B", "quadrupole_coupling_size_MHz": 3.46, "highest_NQR_line_MHz": 1.75}, "B2": {"Vzz_1e21_V_per_m2": -1.37, "asymmetry": 0.06, "Vzz_axis": "along b (towards a neighbouring B)", "isotope": "11B", "quadrupole_coupling_size_MHz": 1.35, "highest_NQR_line_MHz": 0.673}, "B3": {"Vzz_1e21_V_per_m2": 2.59, "asymmetry": 0.22, "Vzz_axis": "at 82° to its shortest bond (to B)", "isotope": "11B", "quadrupole_coupling_size_MHz": 2.54, "highest_NQR_line_MHz": 1.28}, "B4": {"Vzz_1e21_V_per_m2": -0.39, "asymmetry": 0.85, "Vzz_axis": "along a", "isotope": "11B", "quadrupole_coupling_size_MHz": 0.383, "highest_NQR_line_MHz": 0.213}, "B5": {"Vzz_1e21_V_per_m2": -1.28, "asymmetry": 0.29, "Vzz_axis": "towards a neighbouring B", "isotope": "11B", "quadrupole_coupling_size_MHz": 1.25, "highest_NQR_line_MHz": 0.635}, "B6": {"Vzz_1e21_V_per_m2": 4.91, "asymmetry": 0.03, "Vzz_axis": "at 76° to its shortest bond (to B)", "isotope": "11B", "quadrupole_coupling_size_MHz": 4.82, "highest_NQR_line_MHz": 2.41}, "B7": {"Vzz_1e21_V_per_m2": -1.25, "asymmetry": 0.07, "Vzz_axis": "towards a neighbouring B", "isotope": "11B", "quadrupole_coupling_size_MHz": 1.23, "highest_NQR_line_MHz": 0.614}, "B8": {"Vzz_1e21_V_per_m2": -1.2, "asymmetry": 0.02, "Vzz_axis": "towards a neighbouring B", "isotope": "11B", "quadrupole_coupling_size_MHz": 1.18, "highest_NQR_line_MHz": 0.591}, "B9": {"Vzz_1e21_V_per_m2": -1.09, "asymmetry": 0.04, "Vzz_axis": "towards a neighbouring B", "isotope": "11B", "quadrupole_coupling_size_MHz": 1.07, "highest_NQR_line_MHz": 0.536}, "B10": {"Vzz_1e21_V_per_m2": -1.04, "asymmetry": 0.34, "Vzz_axis": "towards a neighbouring B", "isotope": "11B", "quadrupole_coupling_size_MHz": 1.02, "highest_NQR_line_MHz": 0.518}, "B11": {"Vzz_1e21_V_per_m2": -0.65, "asymmetry": 0.54, "Vzz_axis": "towards a neighbouring B", "isotope": "11B", "quadrupole_coupling_size_MHz": 0.635, "highest_NQR_line_MHz": 0.332}}}, "ground_state": {"method": "r²SCAN", "program": "dft", "energy_above_hull_meV_per_atom": 60, "magnetic_order": "none"}, "notes_on_the_results": {"notes": ["By Löwdin's projections, B1's p orbital along the axis of Vzz holds 0.37 electrons, and the two across it 0.85 each on average; B3's p orbital along the axis of Vzz holds 0.55 electrons, and the two across it 0.89 each on average; B6's p orbital along the axis of Vzz holds 0.25 electrons, and the two across it 0.95 each on average. These counts move charge from anions to cations, so they compare only between sites with like neighbours, and to about 0.03 electron. In our tests such counts followed large changes of a gradient, but not always those of about 10%.", "At Na1 and Na2, a coarser mesh of k-points may change the gradient by up to a quarter, or by 0.04 × 10²¹ V/m² where it is small.", "Where the asymmetry is near 1, Vzz's sign and axis say little.", "The remaining notes are on the crystal's structure and ground state.", "The crystal's relaxation began in space group Cm with 31 atoms in the primitive cell, and ended within 0.03 Å of the higher symmetry of space group Imm2."]}, "run_times": {"this_property": ["r²SCAN single point with electric field gradients, 2 runs (31 atoms): 10 s (192 k-points) and 16 s (441 k-points) on 16 vCPUs (AMD EPYC).", "r²SCAN single point (31 atoms, 360 k-points): 28 s on 16 vCPUs (AMD EPYC).", "Together these used 14 vCPU-minutes."]}}